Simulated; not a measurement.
{"material": "amorphous SiO₂/largely crystalline HfO₂ with an oxide layer of 50% Sc and 50% Y", "family": "dipole layers between amorphous silica and largely crystalline hafnia", "design": {"dopant": "Y", "codopant": "Sc", "share": 50}, "added_cations_1e14_per_cm2": {"Sc": 3.63, "Y": 3.63}, "method": "Learned potentials made this structure. NEP89 quenched the two films, and PET-MAD relaxed them, and then, with every mass set to 25 u, melted the middle of the stack at 5000 K, held it at 3200 K for 4.5 ps, cooled it to 1400 K in 9 ps and then to 100 K, and relaxed it. r²SCAN at 500 eV (PAW, Γ point, dipole correction) then relaxed it for up to 12 steps, towards 0.12 eV/Å. Atoms tagged 0 stayed where the potentials put them, and those tagged 2 moved as one body. The undoped stacks' and crystalline oxides' values were calculated beforehand in the DFT code, with the same PAW files. A threshold shift is the vacuum step of a blank, which is the same stack with a layer of HfO₂, less this stack's.", "check_against_measurements": "This method missed its check: for six elements, differences between mean shifts were 0.32 V off, where 0.25 was allowed and predicting no change gives 0.44. That supports a large change's direction, and not its size. The other quantities are unchecked. Measured with Sc alone, in other stacks: −0.05 V for a whole film of its oxide, with fixed charge taken out (Adachi et al., ECS Transactions 11(4), 157, 2007). Measured with Y alone, in other stacks: −0.14 V for 0.1 nm of its oxide, and −0.22 V for 0.7 nm (Zheng et al., IEEE Transactions on Electron Devices, 2022).", "limits": "There is no silicon channel, gate metal or fixed charge, and the layer was put at the interface by hand. The potentials have no explicit long-range electrostatics. PET-MAD's energies favour large dipoles more than r²SCAN's do, so it probably exaggerates differences between layers. The slab's free faces can set its gap. The melt's height is fixed by an assumed volume for each oxide, which the added thickness mostly repeats.", "note": "This is one small glass. Its step scatters from glass to glass by 0.6 to 1.2 V, depending on the layer, so only the mean of many is a prediction. A state's shares are as the DFT code divides it among the atoms, and another division would give other shares.", "zero_of_the_shifts": "The blank only adds HfO₂ to HfO₂, which should shift nothing, yet its vacuum step lies 0.26 ± 0.05 V from that of the stack with no layer, for an unknown cause. So the zero of these shifts is unsure by about that much, and those from the blank were mostly more negative than the measured ones.", "threshold_shift_of_all_cells_V": {"mean": -0.287, "standard_error": 0.081, "cells": 128, "mean_from_the_stack_with_no_layer": -0.023}, "r2SCAN": {"vacuum_step_hafnia_less_silica_eV": -2.227, "slab_gap_eV": 4.033, "highest_filled_state_shares": {"O": 0.94, "Si": 0.02, "Hf": 0.01, "Y": 0.02, "Sc": 0.0}, "lowest_empty_state_shares": {"O": 0.39, "Si": 0.0, "Hf": 0.6, "Y": 0.0, "Sc": 0.01}, "threshold_shift_V": 0.609, "largest_force_left_eV_per_angstrom": 2.988, "dopants": {"Sc": {"effective_coordination_number": 5.05, "oxygen_bond_angstrom": 2.089, "share_of_its_oxygens_on_Si": 0.26, "share_of_its_oxygens_on_Hf": 0.74}, "Y": {"effective_coordination_number": 5.84, "oxygen_bond_angstrom": 2.287, "share_of_its_oxygens_on_Si": 0.36, "share_of_its_oxygens_on_Hf": 0.86}}, "Si_O_Si_bridges": 40, "oxygens_on_one_Si": 17, "O_O_bonds": 0}, "structure_from_the_learned_potentials": {"cell_angstrom": [10.5, 10.5, 29.0], "elements": "O O O O Si O Si O O O O O Si O O Si Si Si O Si Si O O O Si O Si O O Si O O O Si O O O O O Si Si O O Si O O O O O Si Si O O O O O O Si Si O Si O O O Si Si O O Si O O Si O O Hf Hf O O O O O O O O O Hf Hf O Hf O Hf Hf Hf Hf O O Hf O Hf O O O O O O O O Hf Hf O Hf Hf Hf O O O Hf O O O O O O Hf O Hf O O O O O O Hf Hf O O O Hf O O O O Hf Hf O Y O Sc Sc Y O O Sc Sc O O O Y O Y O O O O", "tags": "10110000110111101011100100001110110111110001000101110100000011100101001011211212112221121211122221221211121222221122222121121111121221211112221211111111111111111111", "positions_angstrom": [[3.72, 7.288, 10.847], [8.443, 6.073, 7.816], [6.848, 0.92, 11.324], [7.674, 3.967, 17.519], [9.724, 2.888, 8.297], [2.887, 0.908, 8.002], [4.263, 3.494, 6.97], [10.034, 6.24, 5.806], [0.804, 9.174, 10.087], [2.44, 2.373, 12.684], [4.219, 4.968, 6.303], [2.776, 5.004, 10.047], [3.382, 1.849, 9.272], [3.561, 8.002, 13.444], [5.411, 5.708, 9.736], [7.697, 0.242, 5.827], [1.632, 1.29, 11.744], [8.454, 5.959, 6.183], [5.054, 9.84, 12.321], [6.422, 4.871, 10.676], [6.278, 3.924, 16.608], [3.634, 6.554, 8.164], [2.22, 6.694, 6.0], [0.036, 1.437, 11.886], [1.938, 1.7, 6.915], [7.77, 4.581, 5.592], [6.352, 8.117, 6.086], [4.83, 7.526, 5.942], [9.209, 6.526, 10.418], [6.446, 9.821, 11.383], [5.459, 2.142, 12.983], [3.028, 2.708, 6.214], [8.918, 8.894, 9.008], [8.889, 5.477, 9.262], [8.655, 2.882, 7.11], [9.343, 2.134, 9.713], [5.423, 8.937, 14.916], [6.834, 5.679, 11.993], [2.066, 2.05, 10.29], [9.62, 2.661, 11.258], [7.491, 9.409, 8.47], [9.236, 10.458, 5.383], [0.541, 7.594, 7.901], [0.834, 9.007, 11.7], [6.641, 9.567, 5.354], [3.904, 3.24, 8.562], [10.012, 4.357, 8.932], [6.489, 9.544, 9.768], [6.643, 8.289, 7.669], [3.877, 6.146, 9.69], [5.604, 1.95, 11.366], [1.905, 10.235, 12.046], [7.672, 0.173, 7.461], [1.436, 7.561, 12.041], [0.144, 10.117, 7.668], [0.609, 8.67, 5.5], [5.844, 3.1, 6.798], [0.024, 8.908, 8.749], [0.727, 7.261, 6.3], [7.322, 1.73, 5.275], [2.958, 7.091, 12.278], [5.656, 3.464, 10.878], [7.672, 4.505, 9.735], [1.306, 0.767, 5.743], [0.179, 10.134, 6.038], [4.4, 9.361, 13.767], [0.671, 2.4, 7.716], [8.364, 2.929, 12.212], [3.73, 6.478, 6.567], [7.495, 7.1, 5.541], [4.468, 1.304, 10.343], [7.357, 3.101, 6.181], [7.934, 5.096, 19.914], [10.208, 0.172, 18.019], [7.536, 7.093, 23.297], [9.146, 5.364, 18.388], [10.45, 3.718, 17.912], [8.684, 1.843, 23.725], [0.253, 9.453, 15.241], [9.01, 3.594, 21.912], [5.23, 7.438, 17.906], [5.113, 8.843, 20.112], [3.434, 5.339, 23.722], [1.036, 3.59, 21.719], [0.997, 8.842, 23.678], [3.915, 1.908, 18.358], [7.522, 2.254, 13.872], [8.686, 8.841, 23.725], [6.43, 0.136, 19.623], [6.285, 3.595, 21.712], [6.624, 3.564, 19.608], [3.808, 8.774, 18.537], [1.727, 0.079, 15.829], [7.537, 3.593, 23.298], [3.44, 8.846, 23.721], [6.244, 8.844, 23.666], [4.876, 8.845, 22.192], [5.157, 1.977, 20.098], [10.128, 8.843, 22.203], [3.439, 1.843, 23.721], [10.354, 8.796, 20.022], [3.756, 3.593, 21.904], [9.95, 9.016, 12.473], [5.671, 5.386, 16.359], [2.363, 8.929, 19.948], [3.76, 7.094, 21.912], [7.852, 6.806, 17.856], [4.876, 1.845, 22.192], [7.539, 0.092, 23.298], [0.995, 1.844, 23.68], [10.127, 1.844, 22.204], [2.289, 3.592, 23.302], [1.006, 0.026, 19.523], [2.334, 1.63, 19.516], [9.009, 7.096, 21.907], [6.239, 5.344, 23.669], [2.289, 7.093, 23.303], [6.286, 7.092, 21.71], [1.038, 7.096, 21.718], [7.534, 1.756, 19.053], [3.759, 0.096, 21.905], [0.2, 5.297, 20.025], [0.68, 1.748, 15.954], [2.294, 0.092, 23.304], [7.563, 9.072, 19.316], [1.178, 7.217, 19.633], [8.675, 2.872, 15.289], [10.402, 1.856, 20.098], [4.922, 0.115, 18.226], [0.992, 5.347, 23.67], [7.405, 8.797, 12.116], [8.682, 5.346, 23.722], [4.873, 5.342, 22.194], [1.103, 3.397, 19.637], [6.243, 1.846, 23.665], [5.246, 5.307, 19.826], [2.785, 4.072, 15.167], [2.027, 4.155, 11.605], [10.476, 6.908, 18.043], [9.012, 0.093, 21.912], [1.038, 0.092, 21.723], [6.287, 0.092, 21.712], [8.972, 9.243, 14.27], [10.123, 5.346, 22.198], [3.18, 1.802, 16.53], [9.194, 1.991, 17.125], [8.066, 9.135, 16.155], [6.556, 7.218, 19.512], [1.727, 3.39, 16.5], [9.193, 8.726, 17.868], [5.307, 3.427, 17.909], [2.699, 3.897, 18.364], [4.27, 5.523, 18.06], [8.261, 7.037, 12.128], [0.113, 3.965, 11.468], [3.345, 0.009, 14.452], [8.259, 7.33, 14.2], [3.915, 2.393, 14.475], [6.021, 2.884, 15.415], [6.664, 7.476, 15.815], [2.829, 5.54, 12.715], [8.007, 0.431, 14.028], [2.812, 6.854, 18.504], [2.287, 9.886, 17.628]]}, "structure_after_r2SCAN": {"cell_angstrom": [10.5, 10.5, 29.0], "elements": "O O O O Si O Si O O O O O Si O O Si Si Si O Si Si O O O Si O Si O O Si O O O Si O O O O O Si Si O O Si O O O O O Si Si O O O O O O Si Si O Si O O O Si Si O O Si O O Si O O Hf Hf O O O O O O O O O Hf Hf O Hf O Hf Hf Hf Hf O O Hf O Hf O O O O O O O O Hf Hf O Hf Hf Hf O O O Hf O O O O O O Hf O Hf O O O O O O Hf Hf O O O Hf O O O O Hf Hf O Y O Sc Sc Y O O Sc Sc O O O Y O Y O O O O", "tags": "10110000110111101011100100001110110111110001000101110100000011100101001011211212112221121211122221221211121222221122222121121111121221211112221211111111111111111111", "positions_angstrom": [[3.795, 7.214, 10.858], [8.443, 6.073, 7.816], [6.96, 0.857, 11.351], [8.135, 3.754, 17.501], [9.724, 2.888, 8.297], [2.887, 0.908, 8.002], [4.263, 3.494, 6.97], [10.034, 6.24, 5.806], [0.857, 9.168, 10.056], [2.52, 2.334, 12.681], [4.219, 4.968, 6.303], [2.777, 4.986, 10.034], [3.439, 1.83, 9.238], [3.696, 7.822, 13.456], [5.409, 5.62, 9.647], [7.697, 0.242, 5.827], [1.738, 1.27, 11.717], [8.454, 5.959, 6.183], [5.185, 9.708, 12.357], [6.424, 4.846, 10.62], [6.912, 3.58, 16.242], [3.634, 6.554, 8.164], [2.22, 6.694, 6.0], [0.142, 1.404, 11.826], [1.938, 1.7, 6.915], [7.77, 4.581, 5.592], [6.352, 8.117, 6.086], [4.83, 7.526, 5.942], [9.246, 6.527, 10.399], [6.562, 9.749, 11.428], [5.525, 2.036, 12.871], [3.028, 2.708, 6.214], [8.921, 8.896, 9.014], [8.907, 5.48, 9.246], [8.655, 2.882, 7.11], [9.358, 2.114, 9.706], [5.648, 8.685, 14.86], [6.788, 5.701, 11.927], [2.176, 2.064, 10.29], [9.701, 2.622, 11.236], [7.491, 9.409, 8.47], [9.236, 10.458, 5.383], [0.541, 7.594, 7.901], [0.99, 9.045, 11.657], [6.641, 9.567, 5.354], [3.904, 3.24, 8.562], [10.012, 4.357, 8.932], [6.542, 9.474, 9.822], [6.643, 8.289, 7.669], [3.888, 6.107, 9.667], [5.691, 1.879, 11.255], [2.115, 10.234, 11.938], [7.672, 0.173, 7.461], [1.522, 7.586, 12.036], [0.144, 10.117, 7.668], [0.609, 8.67, 5.5], [5.844, 3.1, 6.798], [0.024, 8.908, 8.749], [0.727, 7.261, 6.3], [7.322, 1.73, 5.275], [3.007, 7.012, 12.272], [5.73, 3.405, 10.831], [7.705, 4.502, 9.733], [1.306, 0.767, 5.743], [0.179, 10.134, 6.038], [4.549, 9.154, 13.804], [0.671, 2.4, 7.716], [8.45, 2.878, 12.211], [3.73, 6.478, 6.567], [7.495, 7.1, 5.541], [4.581, 1.23, 10.236], [7.357, 3.101, 6.181], [8.444, 4.931, 19.753], [10.907, 0.03, 17.594], [8.135, 6.805, 23.038], [9.632, 5.117, 18.213], [10.849, 3.404, 17.718], [9.283, 1.555, 23.466], [0.388, 9.132, 15.295], [9.609, 3.306, 21.653], [5.745, 7.115, 17.683], [5.678, 8.554, 19.843], [4.032, 5.052, 23.464], [1.635, 3.302, 21.46], [1.596, 8.554, 23.419], [4.435, 1.68, 18.108], [7.49, 2.115, 13.748], [9.284, 8.553, 23.466], [6.953, -0.162, 19.327], [6.883, 3.307, 21.454], [7.125, 3.318, 19.34], [4.323, 8.481, 18.296], [1.797, -0.086, 15.855], [8.135, 3.305, 23.04], [4.038, 8.559, 23.463], [6.842, 8.556, 23.408], [5.474, 8.557, 21.933], [5.718, 1.702, 19.839], [10.726, 8.556, 21.944], [4.037, 1.556, 23.462], [10.925, 8.561, 19.715], [4.354, 3.305, 21.645], [10.17, 9.231, 12.502], [6.224, 5.051, 16.071], [2.953, 8.629, 19.76], [4.359, 6.806, 21.653], [8.384, 6.569, 17.609], [5.474, 1.557, 21.933], [8.138, -0.196, 23.04], [1.594, 1.557, 23.421], [10.726, 1.556, 21.945], [2.888, 3.304, 23.043], [1.615, -0.259, 19.276], [2.916, 1.366, 19.351], [9.607, 6.808, 21.648], [6.838, 5.056, 23.41], [2.888, 6.805, 23.044], [6.885, 6.804, 21.452], [1.637, 6.808, 21.459], [8.043, 1.417, 18.675], [4.358, -0.192, 21.646], [0.745, 5.02, 19.788], [0.858, 1.69, 15.522], [2.892, -0.195, 23.045], [8.138, 8.801, 19.098], [1.728, 6.934, 19.356], [8.216, 3.215, 15.327], [10.953, 1.521, 19.853], [5.373, -0.145, 17.976], [1.59, 5.06, 23.412], [7.619, 8.854, 12.215], [9.28, 5.058, 23.463], [5.472, 5.055, 21.935], [1.609, 3.095, 19.409], [6.842, 1.558, 23.407], [5.766, 4.991, 19.576], [3.216, 3.918, 15.148], [2.067, 4.095, 11.575], [10.996, 6.636, 17.8], [9.611, -0.195, 21.654], [1.636, -0.196, 21.464], [6.886, -0.196, 21.454], [9.134, 9.185, 14.224], [10.722, 5.058, 21.939], [3.264, 1.521, 16.479], [9.513, 1.76, 16.772], [8.284, 8.96, 16.1], [7.121, 6.94, 19.271], [2.046, 3.215, 16.362], [9.742, 8.492, 17.55], [5.831, 3.173, 17.656], [3.173, 3.645, 18.178], [4.8, 5.179, 17.757], [8.289, 6.963, 12.09], [0.151, 3.943, 11.453], [3.474, -0.237, 14.463], [8.561, 7.22, 14.073], [4.035, 2.103, 14.411], [6.055, 2.42, 15.326], [6.997, 7.208, 15.721], [2.795, 5.474, 12.714], [8.395, 0.559, 14.382], [3.346, 6.56, 18.251], [2.719, 9.523, 17.456]]}, "run_times": ["melt and quench of 2 cells with the learned potential PET-MAD, 64 runs (164 atoms): 2,066 to 5,312 s each on 4 vCPUs (AMD EPYC, Intel Xeon).", "r²SCAN relaxation, 128 runs (164 atoms): 88 to 698 s each on 16 vCPUs (AMD EPYC, Intel Xeon).", "HSE06 single point, 4 runs (164 atoms): 453 to 908 s each on 16 vCPUs (AMD EPYC, Intel Xeon)."]}